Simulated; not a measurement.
{"formula": "HfCoPtZn", "space_group": "F-43m", "property": "magnetic ground state among collinear orders", "method": {"name": "r²SCAN", "program": "dft", "known_error": "On metals of V to Ni other than oxides and halides in our tests, it told rightly whether a magnet has a net moment or is an antiferromagnet in 82 of 96, made strong magnets' net moments 14% too large on average, and gave moments to 13 of 22 that have no magnetic order. Its competing phases and elements may have used any of our builds. Put on one zero, their energies agreed within 0.13 meV per atom in nine of ten, but about one magnetic run in fifty ended in another state."}, "notes": ["The moments are spins alone, and a site's is that within a sphere whose radius is about 0.4 of its atom's shortest bond.", "The values with spin–orbit coupling rest on a further run, with no atom moved and the spins started along c. All the others leave it out.", "r²SCAN puts the magnetic metals Cr, Fe and Co too low in energy beside many of their compounds, so one that has been made can seem unstable, most of all where that element is among its competing phases.", "Plain r²SCAN's moments in the antiferromagnetic metals that we tested were about right where the measured ones are large, but 1 to 2 μB too high where those are about 2 μB or less. Plain r²SCAN also gives moments, small or large, to many metals that have no magnetic order."], "caution": "Some of these results are doubtful; see the notes after them.", "values": {"magnetic_order": "antiferromagnetic", "kind_of_order_is_decided_in_this_method": true, "net_moment_μB_per_formula_unit": 0.0, "site_moments_μB": {"Co": [1.57, -1.57], "Pt": [0.07, -0.07]}, "with_spin_orbit": {"sizes_of_spin_moments_μB": {"Co": 1.58}}, "without_it_on_the_same_k_points": {"sizes_of_spin_moments_μB": {"Co": 1.58}}, "list_of_orders": [{"order": "the ground state's order (spins opposed in 2/3 of the Co–Co pairs at 4.40 Å and none at 6.23 Å)", "energy_meV_per_magnetic_atom": -46}, {"order": "parallel spins", "energy_meV_per_magnetic_atom": 0}, {"order": "spins opposed in 2/3 of the Co–Co pairs at 4.40 Å and 1/3 at 6.23 Å", "energy_meV_per_magnetic_atom": 30}, {"order": "spins opposed in half of the Co–Co pairs at 4.40 Å and all at 6.23 Å", "energy_meV_per_magnetic_atom": 180}]}, "structure": {"cell": {"a": 6.229}, "sites": [["Hf", "4a", 0, 0, 0], ["Co", "4c", 0.25, 0.25, 0.25], ["Pt", "4d", 0.75, 0.75, 0.75], ["Zn", "4b", 0.5, 0.5, 0.5]], "relaxed_in": "r²SCAN", "starting_structure": "a calculated one from the Open Quantum Materials Database"}, "ground_state": {"method": "r²SCAN", "program": "dft", "energy_above_hull_meV_per_atom": 26}, "notes_on_the_results": {"notes": ["By their coarse meshes of k-points, the list's energies can be several meV off.", "Spins are opposed in 2/3 of the Co–Co pairs at 4.40 Å and in none at 6.23 Å. The spins form alternating (100) layers, 3.1 Å apart.", "This is the lowest state found from five collinear starts. The list's distances and energies, per Co, are from rougher runs with fewer k-points, on the structure relaxed from parallel spins. With the full k-points, and relaxed only where that promised a gain, this state lies 46 meV per Co below parallel spins. Relaxing this order promised next to no gain, so its structure is the one to which the parallel start relaxed. The list leaves out the state without moments, which lies at +480."]}}